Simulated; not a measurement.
{"molecule": "IrH(CO)", "what": "How carbonylhydridoiridium ionises, takes up an electron and breaks into ions, in the gas", "formula": "CHIrO", "ligands": {"CO": "carbonyl"}, "about": "Each species is calculated as one molecule in vacuum, in its lowest form found. Molecules are chosen to fill series, and some have never been made.", "series": ["The ions of MH(CO), in the gas", "The ions of Ir(CO)X, in the gas", "The ions of IrHL (L neutral), in the gas", "The ions of IrH(CO)ₙ, in the gas", "Ions by the loss of H from MH(CO), in the gas", "Ions by the loss of X from Ir(CO)X, in the gas", "Ions by the loss of H from IrHL (L neutral), in the gas", "Ions by the loss of H from IrH(CO)ₙ, in the gas", "Ions by the loss of CO from MH(CO), in the gas", "Ions by the loss of CO from Ir(CO)X, in the gas", "Ions by the loss of L from IrHL (L neutral), in the gas", "Ions by the loss of CO from IrH(CO)ₙ, in the gas"], "method": {"program": "PySCF 2.15.1, with density fitting. Our own code converges most of its orbitals, by direct minimisation, moves the atoms, and does some of its sums in a faster order.", "structures": "Relaxed in ωB97X-D3(BJ) and def2-TZVP (def2-SVP on C and H past 12 atoms), with core potentials beyond Kr, and with diffuse s and p functions for an anion. Differences of its forces gave the harmonic vibrations. Hirshfeld's charges and spins rest on spherical, spin-restricted Hartree–Fock atoms in their ground configurations, with fractional fillings.", "search": "A neutral's shapes, conformers and spins were searched with the learned potential OrbMol-v2, and then with DFT. Each ion was relaxed in its likely spins, first in def2-SVP, from the neutral's structure, from forms that the potential proposed and, with up to 8 atoms, from stretched and bent ones. It's the lowest form that any start reached, even if its bonds changed. Other isomers weren't searched for, and may lie lower.", "energies": "Differences of single points on those structures, with all electrons and scalar relativity (X2C), in x2c-TZVPPall with diffuse s, p and d functions (on H, x2c-TZVPall with a diffuse s). Each electronic state is the lowest found in ωB97X-D3(BJ), and the other methods start from it. Open shells are unrestricted, and so is a singlet where that was found to lower it. The main method is ωB97M-V, whose VV10 term is added after convergence, and B2GP-PLYP is a double hybrid. Each species has the spin that is lowest in ωB97M-V, unless all three other functionals put another lower. PBE0, and r²SCAN more so, tend to spread a hole or an extra electron too widely, which makes such ions too stable. An anion counts only if it holds its electron, in ωB97M-V and at its own structure, since the energy of one that doesn't depends on the basis.", "CCSD(T)": "On BHandHLYP's determinant of the same state, in x2c-QZVPPall with diffuse s to f functions (on H, x2c-TZVPPall with diffuse s and p). The empty orbitals are cut to the natural ones with fillings over about 10⁻⁴, and MP2 adds the rest. The valence is correlated, with the outer core of groups 1 to 12 and the filled d shell of groups 13 and 14. It isn't extrapolated to a complete basis.", "shared_terms": "Every method's value includes the same spin–orbit shift, from two-component X2C with Boettger's screening, in a split-valence basis, with 30% exact and 70% non-collinear Slater exchange, whose spin part is scaled where a transition metal's spin would otherwise change. In tests that scaling itself lowered a state by up to 0.14 eV (2% of an ionisation energy), and which states had it isn't recorded. The shift can also miss much of a degenerate level's lowering, which matters most in small radicals of heavy metals. Adiabatic values and thresholds are for 0 K, with the same unscaled zero-point energies. Vertical ones have none. An affinity is positive where the anion lies below the neutral.", "neutrals_whose_search_was_refined_in_PBE0-D3(BJ)_in_dft": ["CO"]}, "checks_against_measurements": ["On 24 measured vertical ionisation energies of transition metals' compounds (d⁰ and d¹⁰ halides and oxides, metallocenes and two carbonyls), ωB97M-V is off by a mean of 0.22 eV (2.3%), which passes the limit of 5% that was set beforehand, as do its trends. It had no case like this one, so this counts as unchecked.", "On 23 measured adiabatic ionisation energies of transition metals' compounds (small oxides, carbonyls, Cp compounds and three monofluorides), ωB97M-V is off by a mean of 0.22 eV (2.9%), which passes the limit of 5% that was set beforehand, as do its trends. It had no case like this one, so this counts as unchecked.", "On 36 measured adiabatic electron affinities of transition metals' compounds (mostly oxides and carbonyls, with only two halides), ωB97M-V is off by a mean of 0.20 eV (9.8%), which passes the limit of 12% that was set beforehand, as do its trends. It had no case like this one, so this counts as unchecked.", "On 14 measured vertical detachment energies (two thirds of them of metal halides' closed-shell anions), ωB97M-V is off by a mean of 0.13 eV (2.7%), but that is too few to judge. It gave no value for 1 more. Its mean signed error is -2.0%, and its largest is 0.22 eV. Its differences between related molecules are 17% off, and 5 of the 5 that are clearly not zero have the right sign. The other methods' mean errors are PBE0-D3(BJ) 11.1% on 14, r²SCAN-D4 15.0% on 14, B2GP-PLYP-D3(BJ) 5.4% on 14, CCSD(T) 1.2% on 14.", "On 16 measured thresholds of dissociative ionisation (of halomethanes, three hydrides and three carbonyls), ωB97M-V is off by a mean of 0.25 eV (2.1%), which passes the limit of 3% that was set beforehand, as do its trends. It had no case like this one, so this counts as unchecked.", "Vertical affinities and the other thresholds have no check of their own."], "check_of_the_search": "120 of these molecules, of up to 25 atoms, were drawn at random and calculated again from other starts, with twice the search. Of 63 main-group ones, 59 kept their ionisation energies and adiabatic affinity within 0.05 eV (about 0.5% of an ionisation energy), and in 1 a value changed by over 0.2 eV or only one search found the ion. Of 57 with a transition metal, 54 kept their ionisation energies and adiabatic affinity within 0.05 eV (about 0.5% of an ionisation energy), and in none a value changed by over 0.2 eV or only one search found the ion.", "check_in_a_second_code": "Psi4 1.11 repeated ωB97M-V's single points for 56 small molecules drawn at random, from its own first guess and with no search for the electronic state. Of 99 adiabatic ionisation energies and affinities, 88 agree within 0.02 eV (about 0.2% of an ionisation energy, or 1% of an affinity), and 9 differ by over 0.1 eV. In 8 of those Psi4's total energies are the higher, as they would be if it stopped in a higher state. The median difference is 0.3 meV. ", "doubts": ["Some of these results are doubtful; see the notes after them."], "ionisation": {"vertical_ionisation_energy": {"eV": {"ωB97M-V": 8.19, "PBE0-D3(BJ)": 8.31, "r²SCAN-D4": 8.38, "B2GP-PLYP-D3(BJ)": 8.5, "CCSD(T)": 8.46}, "agreement": "They agree on its sign, and span 0.31 eV (4% of ωB97M-V's).", "of_which_eV": {"spin–orbit": -0.14}}, "adiabatic_ionisation_energy": {"eV": {"ωB97M-V": 8.08, "PBE0-D3(BJ)": 8.27, "r²SCAN-D4": 8.38, "B2GP-PLYP-D3(BJ)": 8.46, "CCSD(T)": 8.4}, "agreement": "They agree on its sign, and span 0.38 eV (5% of ωB97M-V's).", "of_which_eV": {"zero-point": 0.0, "spin–orbit": -0.14}}, "the_ion's_relaxation_from_the_neutral's_structure_in_ωB97M-V_eV": -0.12, "the_orbital_that_is_emptied_in_ωB97M-V": {"percent_on": {"Ir 5d": 74, "Ir 6s": 24}, "rms_radius_Å": 1.3, "without_that_electron_it_is_a": "doublet"}}, "attachment": {"vertical_electron_affinity": {"eV": {"ωB97M-V": 0.94, "PBE0-D3(BJ)": 1.06, "r²SCAN-D4": 1.14, "B2GP-PLYP-D3(BJ)": 1.06, "CCSD(T)": 1.07}, "agreement": "They agree on its sign, and span 0.20 eV (21% of ωB97M-V's).", "of_which_eV": {"spin–orbit": 0.16}}, "adiabatic_electron_affinity": {"eV": {"ωB97M-V": 2.1, "PBE0-D3(BJ)": 1.99, "r²SCAN-D4": 2.01, "B2GP-PLYP-D3(BJ)": 2.05, "CCSD(T)": 2.01}, "agreement": "They agree on its sign, and span 0.11 eV (5% of ωB97M-V's).", "of_which_eV": {"zero-point": 0.04, "spin–orbit": 0.33}}, "anion's_vertical_detachment_energy": {"eV": {"ωB97M-V": 2.59, "PBE0-D3(BJ)": 2.59, "r²SCAN-D4": 2.67, "B2GP-PLYP-D3(BJ)": 2.87, "CCSD(T)": 2.83}, "agreement": "They agree on its sign, and span 0.28 eV (11% of ωB97M-V's).", "of_which_eV": {"spin–orbit": -0.04}}, "the_ion's_relaxation_from_the_neutral's_structure_in_ωB97M-V_eV": -0.95, "the_extra_electron's_orbital_in_the_relaxed_anion_in_ωB97M-V": {"percent_on": {"Ir 6s": 50, "Ir 5d": 46}, "rms_radius_Å": 1.6, "without_that_electron_it_is_a": "triplet"}}, "breaking": {"a_threshold_is": "The least energy that an electron has to bring, for two parts at rest in their lowest forms. An ion can appear later than that, since no barrier or rate of breaking is calculated, and attachment happens only at the molecule's resonances, which aren't calculated either. A negative threshold means that the step gives out energy. To break a bond into neutrals or an ion pair, an electron usually has to excite the molecule first, which can take several eV more than the energy given. Only the breaks that are listed were calculated, and another, such as one within a ligand or the loss of H2 or HX, may need less.", "breaks": [{"parts": [{"species": "Ir(CO)", "name": "carbonyliridium", "spins": {"Ir(CO)": "doublet", "Ir(CO)⁺": "triplet", "Ir(CO)⁻": "singlet"}, "in_ωB97M-V_eV": {"adiabatic ionisation energy": 8.41, "adiabatic electron affinity": 0.89}}, {"species": "H", "name": "hydrogen atom", "spins": {"H": "doublet", "H⁺": "singlet", "H⁻": "singlet"}, "in_ωB97M-V_eV": {"adiabatic ionisation energy": 13.45, "adiabatic electron affinity": 0.76}}], "thresholds": [{"bond dissociation energy at 0 K": "IrH(CO) → Ir(CO) + H", "eV": {"ωB97M-V": 2.63, "PBE0-D3(BJ)": 2.69, "r²SCAN-D4": 2.8, "B2GP-PLYP-D3(BJ)": 2.7, "CCSD(T)": 2.81}, "agreement": "They agree on its sign, and span 0.18 eV (7% of ωB97M-V's).", "of_which_eV": {"zero-point": -0.2, "spin–orbit": -0.31}}, {"dissociative ionisation": "e⁻ + IrH(CO) → Ir(CO)⁺ + H + 2 e⁻", "eV": {"ωB97M-V": 11.04, "PBE0-D3(BJ)": 11.26, "r²SCAN-D4": 11.53, "B2GP-PLYP-D3(BJ)": 11.46, "CCSD(T)": 11.49}, "agreement": "They agree on its sign, and span 0.49 eV (4% of ωB97M-V's).", "of_which_eV": {"zero-point": -0.21, "spin–orbit": -0.34}, "dissociation_energy_of_IrH(CO)⁺_into_these_in_ωB97M-V_eV": 2.97}, {"dissociative ionisation": "e⁻ + IrH(CO) → Ir(CO) + H⁺ + 2 e⁻", "eV": {"ωB97M-V": 16.08, "PBE0-D3(BJ)": 16.33, "r²SCAN-D4": 16.41, "B2GP-PLYP-D3(BJ)": 16.28, "CCSD(T)": 16.41}, "agreement": "They agree on its sign, and span 0.33 eV (2% of ωB97M-V's).", "of_which_eV": {"zero-point": -0.2, "spin–orbit": -0.31}, "dissociation_energy_of_IrH(CO)⁺_into_these_in_ωB97M-V_eV": 8.01}, {"dissociative attachment": "e⁻ + IrH(CO) → Ir(CO)⁻ + H", "eV": {"ωB97M-V": 1.74, "PBE0-D3(BJ)": 1.5, "r²SCAN-D4": 1.52, "B2GP-PLYP-D3(BJ)": 1.22, "CCSD(T)": 1.37}, "agreement": "They agree on its sign, and span 0.52 eV (30% of ωB97M-V's).", "of_which_eV": {"zero-point": -0.21, "spin–orbit": 0.04}, "dissociation_energy_of_IrH(CO)⁻_into_these_in_ωB97M-V_eV": 3.84}, {"dissociative attachment": "e⁻ + IrH(CO) → Ir(CO) + H⁻", "eV": {"ωB97M-V": 1.87, "PBE0-D3(BJ)": 2.11, "r²SCAN-D4": 2.12, "B2GP-PLYP-D3(BJ)": 2.2, "CCSD(T)": 2.09}, "agreement": "They agree on its sign, and span 0.33 eV (18% of ωB97M-V's).", "of_which_eV": {"zero-point": -0.2, "spin–orbit": -0.31}, "dissociation_energy_of_IrH(CO)⁻_into_these_in_ωB97M-V_eV": 3.97}, {"ion pair": "e⁻ + IrH(CO) → Ir(CO)⁺ + H⁻ + e⁻", "eV": {"ωB97M-V": 10.28, "PBE0-D3(BJ)": 10.67, "r²SCAN-D4": 10.85, "B2GP-PLYP-D3(BJ)": 10.95, "CCSD(T)": 10.76}, "agreement": "They agree on its sign, and span 0.67 eV (7% of ωB97M-V's).", "of_which_eV": {"zero-point": -0.21, "spin–orbit": -0.34}}]}, {"parts": [{"species": "IrH", "name": "iridium monohydride", "spins": {"IrH": "triplet", "IrH⁺": "quartet", "IrH⁻": "doublet"}, "in_ωB97M-V_eV": {"adiabatic ionisation energy": 8.81, "adiabatic electron affinity": 1.14}}, {"species": "CO", "name": "carbon monoxide", "spins": {"CO": "singlet", "CO⁺": "doublet"}, "in_ωB97M-V_eV": {"adiabatic ionisation energy": 14.21}, "notes": ["No form of CO⁻ was found that holds its electron and lies less than 1 eV above CO, in ωB97X-D3(BJ) and without zero-point energy."]}], "thresholds": [{"bond dissociation energy at 0 K": "IrH(CO) → IrH + CO", "eV": {"ωB97M-V": 2.09, "PBE0-D3(BJ)": 2.55, "r²SCAN-D4": 2.81, "B2GP-PLYP-D3(BJ)": 2.68, "CCSD(T)": 2.45}, "agreement": "They agree on its sign, and span 0.72 eV (34% of ωB97M-V's).", "of_which_eV": {"zero-point": -0.14, "spin–orbit": -0.38}}, {"dissociative ionisation": "e⁻ + IrH(CO) → IrH⁺ + CO + 2 e⁻", "eV": {"ωB97M-V": 10.9, "PBE0-D3(BJ)": 11.36, "r²SCAN-D4": 11.64, "B2GP-PLYP-D3(BJ)": 11.5, "CCSD(T)": 11.19}, "agreement": "They agree on its sign, and span 0.74 eV (7% of ωB97M-V's).", "of_which_eV": {"zero-point": -0.14, "spin–orbit": -0.36}, "dissociation_energy_of_IrH(CO)⁺_into_these_in_ωB97M-V_eV": 2.82}, {"dissociative ionisation": "e⁻ + IrH(CO) → IrH + CO⁺ + 2 e⁻", "eV": {"ωB97M-V": 16.3, "PBE0-D3(BJ)": 16.52, "r²SCAN-D4": 16.64, "B2GP-PLYP-D3(BJ)": 16.7, "CCSD(T)": 16.45}, "agreement": "They agree on its sign, and span 0.40 eV (2% of ωB97M-V's).", "of_which_eV": {"zero-point": -0.14, "spin–orbit": -0.38}, "dissociation_energy_of_IrH(CO)⁺_into_these_in_ωB97M-V_eV": 8.22}, {"dissociative attachment": "e⁻ + IrH(CO) → IrH⁻ + CO", "eV": {"ωB97M-V": 0.95, "PBE0-D3(BJ)": 1.36, "r²SCAN-D4": 1.51, "B2GP-PLYP-D3(BJ)": 1.5, "CCSD(T)": 1.03}, "agreement": "They agree on its sign, and span 0.56 eV (59% of ωB97M-V's).", "of_which_eV": {"zero-point": -0.15, "spin–orbit": -0.27}, "dissociation_energy_of_IrH(CO)⁻_into_these_in_ωB97M-V_eV": 3.05}, {"ion pair": "e⁻ + IrH(CO) → IrH⁻ + CO⁺ + e⁻", "eV": {"ωB97M-V": 15.16, "PBE0-D3(BJ)": 15.34, "r²SCAN-D4": 15.35, "B2GP-PLYP-D3(BJ)": 15.53, "CCSD(T)": 15.03}, "agreement": "They agree on its sign, and span 0.50 eV (3% of ωB97M-V's).", "of_which_eV": {"zero-point": -0.14, "spin–orbit": -0.27}}]}], "notes": ["In ωB97M-V the lowest dissociative ionisation here is e⁻ + IrH(CO) → IrH⁺ + CO + 2 e⁻, at 10.90 eV. Another is lower in PBE0-D3(BJ), r²SCAN-D4 and B2GP-PLYP-D3(BJ).", "In ωB97M-V the lowest dissociative attachment here is e⁻ + IrH(CO) → IrH⁻ + CO, at 0.95 eV. Another is lower in B2GP-PLYP-D3(BJ)."]}, "structures": [{"species": "IrH(CO)", "spin": "singlet", "spins_relaxed": ["singlet", "triplet"], "starts_relaxed": {"by the learned potential": 38, "by DFT": 11}, "in_ωB97X-D3(BJ)": {"parts": [{"part": "Ir", "count": 1, "Hirshfeld_charge_e": 0.07}, {"part": "H", "count": 1, "distances_Å": {"Ir–H": 1.536}, "Hirshfeld_charge_e": -0.01}, {"part": "CO", "count": 1, "distances_Å": {"Ir–C": 1.765}, "Hirshfeld_charge_e": -0.05}], "angles_degrees": {"C–Ir–H": [87]}, "zero_point_energy_eV": 0.427, "harmonic_wavenumbers_cm⁻¹": "406 465 616 850 2108 2439", "atoms_Å": "Ir 0.000 0.000 0.000; H -0.710 1.103 0.799; C 0.352 -0.760 1.553; O 0.570 -1.239 2.576"}}, {"species": "IrH(CO)⁺", "spin": "doublet", "⟨S²⟩_in_ωB97M-V": 0.75, "spins_relaxed": ["doublet", "quartet"], "starts_relaxed": {"by the learned potential": 24, "by DFT": 7}, "in_ωB97X-D3(BJ)": {"parts": [{"part": "Ir", "count": 1, "Hirshfeld_charge_e": 0.69, "Hirshfeld_spin": 0.99}, {"part": "H", "count": 1, "distances_Å": {"Ir–H": 1.532}, "Hirshfeld_charge_e": 0.07, "Hirshfeld_spin": 0.0}, {"part": "CO", "count": 1, "distances_Å": {"Ir–C": 1.84}, "Hirshfeld_charge_e": 0.24, "Hirshfeld_spin": 0.01}], "angles_degrees": {"C–Ir–H": [85]}, "zero_point_energy_eV": 0.43, "harmonic_wavenumbers_cm⁻¹": "393 422 528 856 2275 2462", "atoms_Å": "Ir 0.000 0.000 0.000; H -1.273 0.555 0.645; C -0.680 0.681 -1.568; O -1.111 1.104 -2.517"}}, {"species": "IrH(CO)⁻", "spin": "doublet", "⟨S²⟩_in_ωB97M-V": 0.76, "spins_relaxed": ["doublet", "quartet"], "starts_relaxed": {"by the learned potential": 20, "by DFT": 7}, "in_ωB97X-D3(BJ)": {"parts": [{"part": "Ir", "count": 1, "Hirshfeld_charge_e": -0.4, "Hirshfeld_spin": 1.06}, {"part": "H", "count": 1, "distances_Å": {"Ir–H": 1.733}, "Hirshfeld_charge_e": -0.25, "Hirshfeld_spin": 0.0}, {"part": "CO", "count": 1, "distances_Å": {"Ir–C": 1.824}, "Hirshfeld_charge_e": -0.35, "Hirshfeld_spin": -0.07}], "angles_degrees": {"C–Ir–H": [180]}, "zero_point_energy_eV": 0.384, "harmonic_wavenumbers_cm⁻¹": "257 257 560 707 708 1725 1981", "atoms_Å": "Ir 0.000 0.000 0.000; H -0.673 1.133 -1.125; C 0.707 -1.193 1.185; O 1.160 -1.958 1.946"}}], "notes_on_the_results": {"doubts": ["ωB97M-V is 0.48 eV from CCSD(T) for e⁻ + IrH(CO) → Ir(CO)⁺ + H⁻ + e⁻ (and over 0.35 eV for 3 more thresholds), so the main value is unsure.", "CCSD(T) is unsure, since its triples move it by 0.66 eV for e⁻ + IrH(CO) → IrH⁺ + CO + 2 e⁻.", "The spin–orbit shift, which is only rough for a transition metal's ions, is 0.38 eV for e⁻ + IrH(CO) → IrH + CO⁺ + 2 e⁻ (and over 0.3 eV for the adiabatic electron affinity and 7 more thresholds).", "In the reference determinant of B2GP-PLYP-D3(BJ), IrH⁻ is a mixture of spins (⟨S²⟩ is 1.06, against 0.75 for a pure doublet), which makes B2GP-PLYP-D3(BJ) less sure."]}, "run_times": ["search over shapes, conformers and spins, with the learned potential OrbMol-v2, 3 runs (2 to 4 atoms): 11 to 20 s each on 4 vCPUs (AMD EPYC, Intel Xeon).", "ωB97X-D3(BJ) relaxations of a neutral species, with its vibrations, and its single points in four functionals and with spin–orbit coupling, and its ions at that structure, its Hartree–Fock orbitals and its dipole in small fields, in PySCF, 5 runs (1 to 4 atoms): 6 to 468 s each on 4 vCPUs (AMD EPYC).", "CCSD(T) in a quadruple-zeta basis, in PySCF, 12 runs (3 to 4 atoms): 72 to 358 s each on 8 vCPUs (AMD EPYC, Intel Xeon).", "search over the ions' shapes, conformers and spins, with the learned potential OrbMol-v2, 2 runs (3 to 4 atoms): 16 to 34 s each on 4 vCPUs (AMD EPYC, Intel Xeon).", "ωB97X-D3(BJ) relaxations of a cation, with its vibrations, and its single points in four functionals and with spin–orbit coupling, in PySCF, 5 runs (1 to 4 atoms): 4 to 334 s each on 4 vCPUs (AMD EPYC).", "ωB97X-D3(BJ) relaxations of an anion, with its vibrations, and its single points in four functionals and with spin–orbit coupling, in PySCF, 4 runs (1 to 4 atoms): 4 to 484 s each on 4 vCPUs (AMD EPYC).", "CCSD(T) in a quadruple-zeta basis, in PySCF, 8 runs (1 to 2 atoms): 4 to 97 s each on 4 vCPUs (AMD EPYC, Intel Xeon).", "ωB97X-D3(BJ) relaxations of an anion, in PySCF (2 atoms): 14 s on 4 vCPUs (AMD EPYC)."]}